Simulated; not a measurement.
{"material": "amorphous SiO₂/largely crystalline HfO₂ with an oxide layer of 50% Ce and 50% Sr", "family": "dipole layers between amorphous silica and largely crystalline hafnia", "design": {"dopant": "Sr", "codopant": "Ce", "share": 50}, "added_cations_1e14_per_cm2": {"Ce": 3.63, "Sr": 3.63}, "method": "Learned potentials made this structure. NEP89 quenched the two films, and PET-MAD relaxed them, and then, with every mass set to 25 u, melted the middle of the stack at 5000 K, held it at 3200 K for 4.5 ps, cooled it to 1400 K in 9 ps and then to 100 K, and relaxed it. r²SCAN at 500 eV (PAW, Γ point, dipole correction) then relaxed it for up to 12 steps, towards 0.12 eV/Å. Atoms tagged 0 stayed where the potentials put them, and those tagged 2 moved as one body. The undoped stacks' and crystalline oxides' values were calculated beforehand in the DFT code, with the same PAW files. A threshold shift is the vacuum step of a blank, which is the same stack with a layer of HfO₂, less this stack's.", "check_against_measurements": "This method missed its check: for six elements, differences between mean shifts were 0.32 V off, where 0.25 was allowed and predicting no change gives 0.44. That supports a large change's direction, and not its size. The other quantities are unchecked. No measured shift was compared for Ce. Measured with Sr alone, in other stacks: the most negative of five caps of unknown dose (Kirsch et al., Applied Physics Letters, 2008), whose shifts were 0.25 to 0.6 V in size (Sivasubramani et al., VLSI Symposium 2007).", "limits": "There is no silicon channel, gate metal or fixed charge, and the layer was put at the interface by hand. The potentials have no explicit long-range electrostatics. PET-MAD's energies favour large dipoles more than r²SCAN's do, so it probably exaggerates differences between layers. The slab's free faces can set its gap. The melt's height is fixed by an assumed volume for each oxide, which the added thickness mostly repeats.", "note": "This is one small glass. Its step scatters from glass to glass by 0.6 to 1.2 V, depending on the layer, so only the mean of many is a prediction. A state's shares are as the DFT code divides it among the atoms, and another division would give other shares.", "zero_of_the_shifts": "The blank only adds HfO₂ to HfO₂, which should shift nothing, yet its vacuum step lies 0.26 ± 0.05 V from that of the stack with no layer, for an unknown cause. So the zero of these shifts is unsure by about that much, and those from the blank were mostly more negative than the measured ones.", "threshold_shift_of_all_cells_V": {"mean": -0.709, "standard_error": 0.071, "cells": 123, "mean_from_the_stack_with_no_layer": -0.44}, "r2SCAN": {"vacuum_step_hafnia_less_silica_eV": -1.245, "slab_gap_eV": 1.5, "highest_filled_state_shares": {"O": 0.94, "Si": 0.04, "Hf": 0.0, "Sr": 0.01, "Ce": 0.0}, "lowest_empty_state_shares": {"O": 0.04, "Si": 0.0, "Hf": 0.0, "Sr": 0.0, "Ce": 0.96}, "threshold_shift_V": -0.699, "largest_force_left_eV_per_angstrom": 0.087, "dopants": {"Ce": {"effective_coordination_number": 4.67, "oxygen_bond_angstrom": 2.205, "share_of_its_oxygens_on_Si": 0.33, "share_of_its_oxygens_on_Hf": 0.5}, "Sr": {"effective_coordination_number": 5.69, "oxygen_bond_angstrom": 2.575, "share_of_its_oxygens_on_Si": 0.5, "share_of_its_oxygens_on_Hf": 0.46}}, "Si_O_Si_bridges": 43, "oxygens_on_one_Si": 10, "O_O_bonds": 0}, "structure_from_the_learned_potentials": {"cell_angstrom": [10.5, 10.5, 30.0], "elements": "O O O O O Si Si O Si Si Si Si O O O O O O Si O O O Si O Si Si O Si Si O O O O O O Si O O O O Si O O O O Si Si Si O O O Si Si Si O O O O O O O Si O O O Si O O Si Si O O Hf Hf O Hf Hf O Hf O O O O O Hf O O O O Hf O O Hf Hf Hf Hf Hf O Hf O O Hf Hf O O O O O O O O Hf O O Hf O Hf O O O O O Hf O O Hf O O O O O Hf O O O O Hf O Hf O O O Hf O Sr O O O O O O O Ce Ce O Ce O O Ce O Sr O Sr Sr", "tags": "11100010101011010011110001001100010111001110101101010011110111000111000021212112221112111112212111112221211122222222222121111112212221112112122211111111111111111111", "positions_angstrom": [[7.034, 0.69, 9.704], [1.106, 7.971, 9.84], [0.354, 0.419, 12.316], [3.056, 2.138, 5.598], [9.836, 2.84, 7.891], [6.588, 8.017, 8.848], [9.217, 6.168, 12.339], [6.633, 6.939, 7.644], [2.683, 8.219, 9.62], [5.746, 5.693, 7.156], [5.448, 3.732, 11.695], [9.728, 3.36, 6.337], [9.01, 9.821, 10.824], [1.175, 1.103, 17.053], [7.892, 8.933, 8.693], [2.79, 1.092, 11.556], [4.562, 0.267, 6.766], [6.863, 2.815, 7.831], [3.794, 8.217, 12.652], [1.0, 2.972, 12.085], [6.786, 3.371, 12.548], [6.42, 7.508, 10.36], [1.737, 2.535, 6.432], [1.404, 1.349, 7.508], [3.181, 6.99, 7.011], [0.514, 6.484, 10.175], [0.522, 5.616, 8.84], [4.098, 9.515, 7.632], [9.259, 0.064, 12.219], [7.489, 1.788, 14.69], [2.936, 9.624, 8.784], [5.341, 8.984, 8.521], [10.031, 4.957, 6.462], [2.057, 0.708, 14.445], [1.696, 6.51, 6.61], [1.254, 1.502, 11.45], [6.586, 0.715, 16.914], [3.472, 8.355, 11.031], [3.284, 7.019, 8.646], [5.412, 4.876, 8.517], [7.165, 1.894, 13.096], [0.643, 1.605, 9.962], [5.602, 5.301, 11.373], [1.871, 3.975, 7.201], [1.312, 4.904, 13.829], [6.883, 3.196, 6.236], [1.399, 6.274, 12.947], [6.269, 6.701, 11.752], [3.531, 8.483, 6.51], [5.266, 7.501, 12.736], [0.426, 2.668, 5.476], [7.371, 2.033, 16.313], [5.512, 3.273, 8.631], [0.095, 1.511, 8.464], [9.508, 6.452, 10.754], [3.181, 7.216, 18.893], [1.51, 5.919, 11.351], [2.675, 7.198, 13.365], [6.562, 4.777, 6.107], [5.894, 0.914, 12.865], [8.477, 1.486, 12.252], [8.305, 10.322, 9.409], [9.449, 0.382, 8.366], [4.343, 6.039, 6.431], [8.344, 2.953, 5.629], [0.235, 3.721, 13.282], [5.398, 2.934, 10.22], [3.915, 9.58, 13.411], [0.892, 5.282, 7.302], [4.426, 1.811, 6.389], [4.299, 2.592, 7.812], [5.72, 2.302, 5.541], [7.337, 1.876, 24.094], [7.141, 3.231, 20.409], [2.084, 0.733, 24.513], [0.128, 8.37, 20.433], [3.837, 1.883, 24.093], [3.434, 2.802, 15.494], [8.979, 0.408, 18.325], [2.081, 5.986, 24.521], [0.334, 3.136, 22.515], [9.084, 8.426, 24.462], [5.676, 9.674, 20.851], [7.41, 9.572, 18.781], [3.901, 3.092, 20.25], [5.589, 0.732, 24.516], [0.287, 4.177, 18.791], [5.744, 8.279, 16.035], [0.638, 6.518, 19.963], [5.798, 0.555, 19.022], [7.506, 4.622, 19.012], [0.332, 5.662, 22.706], [3.832, 7.136, 24.091], [0.547, 2.966, 20.416], [9.085, 9.794, 22.984], [9.255, 5.511, 19.412], [7.336, 8.378, 20.396], [8.831, 7.031, 20.681], [10.081, 7.876, 16.741], [8.894, 1.953, 16.914], [9.082, 5.984, 24.524], [0.334, 1.879, 24.094], [5.586, 9.797, 22.988], [5.517, 1.841, 20.599], [5.584, 5.988, 24.52], [2.023, 9.292, 20.701], [4.081, 9.813, 18.797], [8.897, 6.824, 18.01], [7.337, 0.411, 22.696], [5.584, 3.175, 24.468], [9.085, 3.171, 24.476], [2.084, 9.8, 22.985], [2.081, 8.428, 24.457], [0.333, 8.388, 22.504], [7.335, 7.133, 24.093], [0.333, 0.414, 22.698], [9.084, 4.543, 23.001], [7.344, 3.134, 22.515], [5.58, 8.429, 24.463], [0.085, 9.192, 18.552], [3.835, 8.388, 22.505], [9.124, 9.803, 16.522], [1.992, 5.68, 18.776], [9.15, 3.959, 20.904], [2.288, 1.801, 20.316], [4.499, 3.572, 16.892], [7.681, 6.611, 12.562], [7.339, 8.383, 22.506], [3.833, 5.661, 22.708], [4.411, 5.494, 16.586], [3.838, 0.414, 22.7], [5.584, 4.549, 22.998], [2.086, 3.174, 24.468], [10.407, 1.309, 19.482], [5.468, 4.351, 20.857], [3.175, 4.056, 18.488], [0.332, 7.135, 24.09], [5.771, 7.309, 19.779], [4.091, 8.371, 20.222], [9.083, 0.728, 24.514], [9.079, 9.622, 20.884], [7.336, 5.66, 22.707], [2.081, 4.547, 22.997], [3.836, 3.136, 22.511], [0.993, 3.54, 16.416], [8.939, 9.811, 13.616], [6.501, 3.377, 16.568], [1.028, 8.863, 15.71], [1.125, 6.306, 17.064], [8.512, 7.511, 15.518], [10.412, 2.735, 14.485], [4.477, 2.014, 18.377], [3.753, 1.492, 13.675], [0.208, 0.294, 15.082], [2.134, 4.344, 20.833], [1.973, 0.295, 18.737], [9.468, 4.61, 12.726], [4.175, 3.322, 12.545], [7.259, 9.184, 15.208], [10.423, 6.99, 13.12], [6.57, 6.284, 17.354], [7.633, 1.617, 19.307], [3.275, 7.603, 16.075], [4.972, 0.296, 10.627]]}, "structure_after_r2SCAN": {"cell_angstrom": [10.5, 10.5, 30.0], "elements": "O O O O O Si Si O Si Si Si Si O O O O O O Si O O O Si O Si Si O Si Si O O O O O O Si O O O O Si O O O O Si Si Si O O O Si Si Si O O O O O O O Si O O O Si O O Si Si O O Hf Hf O Hf Hf O Hf O O O O O Hf O O O O Hf O O Hf Hf Hf Hf Hf O Hf O O Hf Hf O O O O O O O O Hf O O Hf O Hf O O O O O Hf O O Hf O O O O O Hf O O O O Hf O Hf O O O Hf O Sr O O O O O O O Ce Ce O Ce O O Ce O Sr O Sr Sr", "tags": "11100010101011010011110001001100010111001110101101010011110111000111000021212112221112111112212111112221211122222222222121111112212221112112122211111111111111111111", "positions_angstrom": [[6.995, 0.677, 9.694], [1.077, 8.009, 9.774], [0.319, 0.547, 12.33], [3.056, 2.138, 5.598], [9.836, 2.84, 7.891], [6.588, 8.017, 8.848], [9.157, 6.24, 12.279], [6.633, 6.939, 7.644], [2.666, 8.223, 9.6], [5.746, 5.693, 7.156], [5.388, 3.786, 11.653], [9.728, 3.36, 6.337], [9.012, 9.885, 10.813], [0.87, 1.429, 16.97], [7.892, 8.933, 8.693], [2.774, 1.168, 11.573], [4.562, 0.267, 6.766], [6.863, 2.815, 7.831], [3.749, 8.272, 12.644], [1.012, 3.071, 12.062], [6.736, 3.474, 12.506], [6.397, 7.558, 10.372], [1.737, 2.535, 6.432], [1.404, 1.349, 7.508], [3.181, 6.99, 7.011], [0.475, 6.537, 10.139], [0.522, 5.616, 8.84], [4.098, 9.515, 7.632], [9.228, 0.188, 12.174], [7.554, 1.97, 14.628], [2.936, 9.624, 8.784], [5.341, 8.984, 8.521], [10.031, 4.957, 6.462], [2.036, 0.755, 14.46], [1.696, 6.51, 6.61], [1.247, 1.588, 11.442], [6.279, 1.024, 16.74], [3.43, 8.366, 11.021], [3.284, 7.019, 8.646], [5.412, 4.876, 8.517], [7.162, 2.014, 13.046], [0.63, 1.652, 9.96], [5.514, 5.346, 11.295], [1.871, 3.975, 7.201], [1.248, 5.022, 13.809], [6.883, 3.196, 6.236], [1.327, 6.397, 12.933], [6.193, 6.72, 11.732], [3.531, 8.483, 6.51], [5.184, 7.484, 12.736], [0.426, 2.668, 5.476], [7.14, 2.313, 16.194], [5.512, 3.273, 8.631], [0.095, 1.511, 8.464], [9.46, 6.538, 10.702], [2.736, 7.583, 18.814], [1.459, 6.015, 11.347], [2.568, 7.352, 13.377], [6.562, 4.777, 6.107], [5.914, 0.991, 12.924], [8.458, 1.62, 12.164], [8.284, 10.335, 9.392], [9.449, 0.382, 8.366], [4.343, 6.039, 6.431], [8.344, 2.953, 5.629], [0.214, 3.832, 13.226], [5.373, 2.938, 10.219], [3.953, 9.676, 13.311], [0.892, 5.282, 7.302], [4.426, 1.811, 6.389], [4.299, 2.592, 7.812], [5.72, 2.302, 5.541], [6.907, 2.221, 23.988], [6.719, 3.553, 20.291], [1.654, 1.077, 24.408], [-0.341, 8.653, 20.36], [3.406, 2.227, 23.988], [3.215, 3.052, 15.414], [8.575, 0.676, 18.288], [1.651, 6.331, 24.416], [-0.096, 3.48, 22.409], [8.654, 8.77, 24.357], [5.247, 10.038, 20.745], [6.964, 9.866, 18.676], [3.527, 3.45, 20.12], [5.159, 1.077, 24.411], [-0.112, 4.474, 18.699], [5.611, 8.487, 15.856], [0.186, 6.819, 19.869], [5.409, 0.883, 18.987], [7.101, 4.872, 18.818], [-0.098, 6.006, 22.601], [3.402, 7.481, 23.985], [0.146, 3.274, 20.311], [8.655, 10.138, 22.879], [8.818, 5.792, 19.285], [6.86, 8.667, 20.297], [8.375, 7.348, 20.508], [9.801, 8.153, 16.664], [8.564, 2.292, 16.978], [8.652, 6.329, 24.418], [-0.097, 2.224, 23.988], [5.156, 10.142, 22.882], [5.084, 2.152, 20.572], [5.154, 6.333, 24.415], [1.576, 9.633, 20.617], [3.667, 10.176, 18.697], [8.57, 7.046, 17.812], [6.907, 0.756, 22.59], [5.154, 3.519, 24.362], [8.655, 3.515, 24.371], [1.653, 10.144, 22.879], [1.651, 8.772, 24.351], [-0.097, 8.732, 22.398], [6.905, 7.478, 23.988], [-0.097, 0.759, 22.593], [8.654, 4.888, 22.896], [6.914, 3.478, 22.409], [5.15, 8.773, 24.357], [-0.328, 9.488, 18.491], [3.405, 8.733, 22.399], [8.845, 10.117, 16.441], [1.595, 5.997, 18.736], [8.718, 4.281, 20.792], [1.909, 2.153, 20.122], [4.252, 3.92, 16.772], [7.606, 6.599, 12.534], [6.909, 8.728, 22.401], [3.403, 6.005, 22.602], [4.288, 5.819, 16.406], [3.408, 0.759, 22.595], [5.154, 4.893, 22.893], [1.656, 3.518, 24.363], [10.019, 1.587, 19.42], [5.061, 4.689, 20.74], [2.793, 4.407, 18.288], [-0.098, 7.48, 23.985], [5.252, 7.596, 19.937], [3.651, 8.723, 20.171], [8.653, 1.072, 24.409], [8.631, 9.939, 20.769], [6.906, 6.005, 22.601], [1.651, 4.891, 22.892], [3.406, 3.481, 22.406], [0.776, 3.849, 16.395], [8.851, 9.978, 13.569], [6.246, 3.668, 16.225], [0.852, 9.159, 15.806], [0.792, 6.561, 16.975], [8.344, 7.82, 15.336], [10.36, 2.862, 14.438], [4.339, 2.502, 18.308], [3.677, 1.62, 13.709], [0.077, 0.524, 15.028], [1.733, 4.682, 20.697], [1.525, 0.529, 18.683], [9.437, 4.68, 12.65], [4.125, 3.402, 12.528], [7.043, 9.569, 15.104], [10.334, 7.081, 13.085], [6.665, 6.257, 16.504], [7.232, 1.887, 19.28], [3.147, 7.926, 16.176], [4.946, 0.28, 10.699]]}, "run_times": ["melt and quench of 2 cells with the learned potential PET-MAD, 64 runs (164 atoms): 2,319 to 6,924 s each on 4 vCPUs (AMD EPYC, Intel Xeon).", "r²SCAN relaxation, 128 runs (164 atoms): 512 to 8,379 s each on 16 vCPUs (AMD EPYC, Intel Xeon).", "HSE06 single point, 4 runs (164 atoms): 915 to 1,430 s each on 16 vCPUs (Intel Xeon)."]}